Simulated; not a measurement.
{"formula": "La4SiO8", "space_group": "Pnma", "property": "point defect", "of": {"defect": "N on O's site", "site": ["O", "4c", 0.3386, 0.25, 0.7605]}, "method": {"name": "HSE06 supercell at one k-point, with the atoms held where r²SCAN left them after a search in PBEsol, and corrected for its size", "program": "VASP 6.6.1, with our DFT code for the band gap and the permittivities, and pydefect 0.10.1 for the correction"}, "notes": ["Each charge's spin was chosen at a k-point that splits degenerate levels, and in PBEsol unless another came close there, so a higher one may be the true one. Only the nearest neighbours are listed, so longer bonds may be left out.", "The remaining notes are on the crystal's structure and ground state.", "The gap in r²SCAN is typically 20 to 30% too narrow, by our tests."], "caution": "Some of these results are doubtful; see the notes after them.", "values": {"host_band_gap_eV": 5.7, "stable_charges": [1, 0, -1], "transition_levels": [{"charges": "+1/0", "above_valence_band_eV": 0.67, "below_conduction_band_eV": 5.03}, {"charges": "0/-1", "above_valence_band_eV": 1.8, "below_conduction_band_eV": 3.9}]}, "structure": {"cell": {"a": 18.127, "b": 7.642, "c": 5.795}, "sites": [["La", "4c", 0.0095, 0.25, 0.0124], ["La", "4c", 0.2185, 0.25, 0.0275], ["La", "8d", 0.1053, 0.0085, 0.514], ["Si", "4c", 0.3082, 0.25, 0.4927], ["O", "4c", 0.1166, 0.25, 0.2592], ["O", "4c", 0.1246, 0.25, 0.7688], ["O", "4c", 0.3386, 0.25, 0.7605], ["O", "4c", 0.3764, 0.25, 0.3014], ["O", "8d", 0.0043, 0.5148, 0.26], ["O", "8d", 0.2409, 0.5747, 0.9328]], "relaxed_in": "r²SCAN", "starting_structure": "a guess, made by putting other elements into another crystal's structure, and relaxing or resizing it with learned potentials"}, "ground_state": {"method": "r²SCAN", "program": "our DFT code", "energy_above_hull_meV_per_atom": 0, "magnetic_order": "none"}, "notes_on_the_results": {"notes": ["Charges from +1 to −1 were calculated, in a supercell of 104 atoms whose images lie 9.6 Å apart. There, at one mean-value k-point, away from Γ, VASP relaxed twelve defect structures with PBEsol, and then, with r²SCAN, the best at each charge that the defect held. A relaxation stops, often at its first step in the second functional, once it is predicted to gain under 4 meV more in the first or 8 meV in the second, and that gain is counted. One that runs out of steps may have up to 50 meV left. The size correction (after Kumagai and Oba) uses a static permittivity of 15.2 to 19.7 by axis. Of three sites it is on the one that is lowest at a charge of −1, by 0.26 and 0.80 eV in PBEsol. Its other charges were started only there, and on another site its levels may differ. Of the six sites that O has, only three were calculated.", "VASP then ran HSE06 on three of the defect's structures and on the perfect cell, with the atoms held. Those are the states that were stable in r²SCAN or might become so, and the hybrid hasn't tested any other charge. The valence-band top is the perfect cell's highest level, moved by r²SCAN's step from its k-point to the true top, and the gap of 5.7 eV is HSE06's by our DFT code.", "As the Fermi level rises through the gap, the defect's charge goes from +1 to 0, then −1. (+1/0) lies 0.67 eV above the valence-band top and 5.03 eV below the conduction-band bottom. (0/−1) lies 1.80 eV above the valence-band top and 3.90 eV below the conduction-band bottom.", "Counting from the valence-band top, the study from r²SCAN's energies, in the same gap, has (+1/0) at 0.78 eV; (0/−1) at 1.77 eV.", "At a charge of −1, it has 1 Si at 1.69 Å and 2 La at 2.55 Å, where O had 1 Si at 1.65 Å and 2 La at 2.66 Å. At a charge of 0, with one unpaired electron and 77% of the atoms' spin on one N, it has 1 Si at 1.73 Å, where O had 1 Si at 1.65 Å. At a charge of +1, with two unpaired electrons and 70% of the atoms' spin on one N, it has 1 Si at 1.77 Å, where O had 1 Si at 1.65 Å.", "At a charge of +1, HSE06 leaves a force of 1.0 eV/Å, net of any in the perfect cell, on an atom, so that state might gain up to some tenths of an eV by relaxing.", "Much of the conduction-band bottom lies on La, whose 4f levels r²SCAN misplaces, so the defect's levels are less sure than usual.", "In the study in r²SCAN, the last hole at a charge of +1 is bound hardly more deeply, if at all, than one that traps itself in the perfect crystal, which gains 0.85 eV with its self-interaction avoided. So it may belong or pass to the host, and that charge may not be stable. HSE06 often makes so wide a gap too narrow, by a few tenths of an eV or, in the widest, by over 2 eV, so levels may lie further from one edge or both than is given, and one just inside the true gap may be missed."], "on_the_method": {"known_error": "Only two deep acceptors' levels were checked, which were 0.06 and 0.13 eV deeper than measured."}}, "run_times": {"this_property": ["Our DFT code, r²SCAN single point (52 atoms, 12 k-points): 14 s on 4 vCPUs (AMD EPYC).", "Our DFT code, HSE06 single point with band energies (52 atoms, 8 k-points, bands at 2 k-points): 5.4 min on 32 vCPUs (AMD EPYC).", "Our DFT code, r²SCAN single point with band energies (52 atoms, 30 k-points, bands at 4 k-points): 11 s on 16 vCPUs (AMD EPYC).", "Our DFT code, r²SCAN DFPT Γ-point phonons, permittivity and Born charges with their ground state (52 atoms, 12 k-points, further k-points of its own for the field's response): 3.9 min on 16 vCPUs (Intel Xeon).", "pydefect, finite-size charge corrections, 14 runs: 2 to 4 s each on 4 vCPUs, summing to 39 s.", "Its runs, timed or not, include those on the perfect crystal, and the semilocal search for the defect's structures."]}}